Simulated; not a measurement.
{"formula": "Li2YTl", "space_group": "Fm-3m", "property": "Bader charges", "method": {"name": "r²SCAN, with Bader's analysis of the density", "program": "our DFT code", "known_error": "In our tests on over 100 crystals, our DFT code's and VASP's mean charges of an element differed by 0.01 e in the median, and by about 0.3 e at most, in perchlorates, where our DFT code's match a calculation with all the electrons."}, "notes": ["A Bader charge is not an oxidation state: in a salt it's usually smaller, and in an alloy it also counts how the atoms share the space.", "Our own script averages the atoms' charges, and gives any maximum of the density on a bond between two like atoms of a non-metal or metalloid to those atoms.", "Electrons between the atoms, as in an electride, count as an atom's unless the density has a maximum there.", "The values leave out spin–orbit coupling."], "structure": {"cell": {"a": 6.816}, "sites": [["Li", "8c", 0.25, 0.25, 0.25], ["Y", "4a", 0, 0, 0], ["Tl", "4b", 0.5, 0.5, 0.5]], "relaxed_in": "r²SCAN", "starting_structure": "a calculated one from the Open Quantum Materials Database"}, "values": {"mean_charges_e": {"Li": 0.82, "Y": 1.31, "Tl": -2.96}, "mean_basin_volumes_Å3": {"Li": 3.7, "Y": 20.8, "Tl": 51.0}}, "ground_state": {"method": "r²SCAN", "program": "our DFT code", "energy_above_hull_meV_per_atom": 0, "magnetic_order": "none"}, "run_times": {"this_property": ["Our DFT code, r²SCAN single point with Bader charges (4 atoms, 14×14×14 k-mesh): 3 s on 4 vCPUs (AMD EPYC)."]}}